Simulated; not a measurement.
{"property": "formation energy and charge levels of a defect in a 2D semiconductor or insulator", "host": "monolayer MoSSe (Janus 2H)", "formula": "MoSSe", "defect": "the atoms of O₂ on a site of S", "symbol": "O₂_S", "series": ["Groups on a site of S, in monolayer MoSSe, with what is put in changing", "Monolayers with O₂ on the site of an anion, with the host changing"], "method": "Plane-wave PAW DFT in our DFT code, on a free-standing monolayer that repeats only in its plane, with no symmetry and no vibrations. r²SCAN+rVV10 made 86 rough relaxations in a cell of 48 sites at one k-point, from different sites, remade bonds, random moves and net spins, and from the lowest neutral shapes among 120 relaxations in a learned potential. The search had no starts from the learned potential PET-MAD. In 3,051 other cases its starts gave a neutral form over 0.1 eV (4% of a typical gap) below the other first starts' in 1.0%, and such a form of another defect in 2.4%. That test covered only neutral states. r²SCAN+rVV10 relaxed the lowest few at each charge in the main cell of 108 sites at Γ, and HSE06, which has no dispersion here, relaxed the lowest few of those, and each charge's shape at the next. r²SCAN+rVV10 also tried HSE06's lowest. rev-vdW-DF2 relaxed only r²SCAN+rVV10's lowest, or failing that HSE06's. Each of these three functionals has its own lattice, which is held. Forces were brought under 0.025 eV/Å. The charges from −2 to +2 were tried. The screened hybrid is a single point on HSE06's structure. It is r²SCAN with a share of exact exchange that follows the sheet's calculated screening, from 6% at short range to 100% at long range. Spin–orbit coupling is only in the values that name it, which are single points with any moment along the normal. Each listed charge's lowest state in the main cell was tested by our DFT code's search for lower electronic states. A charged cell is corrected to a lone defect by our own form of the dielectric-slab correction (after Komsa and others, Phys. Rev. X 4, 031044), with r²SCAN+rVV10's static polarisabilities and the far atoms' potentials.", "lab_check_and_known_error": "This kind missed its lab check for levels, sites and ionisation energies, and passed it for the type of doping. The levels were measured by tunnelling in Mo and W dichalcogenides on substrates, while these sheets are free, and are themselves uncertain by 0.1 to 0.35 eV. With spin–orbit shifts added, HSE06's one-electron levels missed 21 measured depths by 0.30 eV on average (14% of the gap, against a mark of 10%), mostly by being shallower, and ordered 87% of clearly different pairs rightly. Its charge transition levels missed 12 by 0.29 eV (15%), the screened hybrid's by 0.27 (14%), and both ordered only 55% rightly. HSE06 had the measured type of doping in 24 of 26 cases, and the site, shape or spin in 10 of 14, some of them measured on thicker crystals, and two hosts' ionisation energies missed by 3% on average. Before doubtful measurements were set aside those were 25 of 29, 10 of 15 and, for three hosts, 6%. No formation energy was checked against a measurement. In r²SCAN+rVV10, and mostly in Mo and W dichalcogenides, a cell about twice as large moved formation energies and levels by 0.02 eV on average (under 1% of the mean energy or gap), though a shallow carrier's can move by 0.2. In that functional VASP repeated 49 formation energies to 0.02 eV on average (0.7% of their mean size), and 99 levels to under 0.01 eV (0.3% of the gap). In 59 cases from across this kind, a search with three times the starts found an HSE06 state that was over 0.1 eV lower (4% of a typical gap) at 10 of 195 charges, by up to 0.85 eV, though at none in a Mo or W dichalcogenide.", "definitions": "A defect counts as named while its guests stay near their sites and no other atom leaves its own by most of a bond. Other defects of the same atoms, such as swaps, weren't searched in full. Charge transition levels are thermodynamic, between the lowest shapes and spins found at each charge, and include the weakly screened energy of charging a sheet in vacuum. Of the band gaps, only the screened hybrid's and G₀W₀'s have that energy too, so a level just beyond another method's edge (a negative depth) can be inside a free sheet's gap. The screened hybrid's depths can be a few tenths of an eV too large, as its gap is mostly wider than G₀W₀'s and lacks spin–orbit coupling. A substrate or a dielectric would narrow the gap, and make donors and acceptors shallower. A carrier spreads over the cell if its mean weight on the outer half of the atoms is over 60% of that on all. A charge that is only such a carrier isn't counted, and a method that doesn't hold a charge has no value for its levels. A defect that is positive at mid-gap acts as a donor, and one that is negative as an acceptor, while a neutral one may still be a deep trap. There two charges are given where a level lies within 0.1 eV, and a neutral defect's spread carrier counts as given up. The screening length is 2π times the in-plane polarisability. One-electron levels are Kohn–Sham eigenvalues above that method's valence band, aligned by the far atoms with no charge correction. They're among the ten bands on either side of the last filled one, less those that spread over the cell. Without spin or spin–orbit coupling each holds two electrons. HSE06's solid reservoirs have r²SCAN+rVV10's cells, which are scaled to its own minimum unless they hold layers, chains or molecules. In a limit that is rich in one of the host's elements, the monolayer sets the other's, and no further compound is considered. A method in which the monolayer is unstable against its elements has no such limits. Heights count from the bent sheet, and nearest atoms are in Å from the defect's middle, with z along the normal. Moments are Hirshfeld's. A small v is a vacancy.", "notes": ["In r²SCAN+rVV10 the level to the charge +2 lies well inside the valence band, and isn't listed.", "In r²SCAN+rVV10 the level to the charge -1 lies well inside the conduction band, and isn't listed.", "In r²SCAN+rVV10 the level to the charge -2 lies well inside the conduction band, and isn't listed.", "In the screened hybrid the charge +1 is stable over less than 0.15 eV, which is within the method's error."], "host_values": {"vacuum": "Energies count from the mean of the two faces' vacuum levels. In HSE06 that of the S face, at positive z, lies 0.78 eV above the Se face's.", "lattice_constants_Å": {"HSE06": [3.215], "r²SCAN+rVV10": [3.237], "rev-vdW-DF2": [3.236]}, "bonds_in_HSE06_Å": {"Mo–S": [2.4], "Mo–Se": [2.5]}, "band_gap_eV": {"HSE06": 2.1, "screened hybrid": 2.59, "r²SCAN+rVV10": 1.67, "rev-vdW-DF2": 1.61, "r²SCAN+rVV10 with spin–orbit coupling": 1.6, "G₀W₀ from r²SCAN, on HSE06's structure": 2.33}, "valence_band_from_the_vacuum_eV": {"HSE06": -6.07, "screened hybrid": -6.33, "r²SCAN+rVV10": -5.88, "rev-vdW-DF2": -5.86, "r²SCAN+rVV10 with spin–orbit coupling": -5.82}, "static_screening_length_in_r²SCAN+rVV10_Å": 46.3, "formation_energy_eV_per_formula_unit": {"HSE06": -2.58, "r²SCAN+rVV10": -2.38, "rev-vdW-DF2": -2.23}}, "formation_energy_when_neutral_eV": {"from O₂ gas and α-S": {"HSE06": -1.12, "r²SCAN+rVV10": -1.68, "rev-vdW-DF2": -1.73}}, "charge_with_the_Fermi_level_at_mid_gap": {"HSE06": "0", "screened hybrid": "0", "r²SCAN+rVV10": "0", "rev-vdW-DF2": "0"}, "charges_stable_within_the_gap": {"HSE06": [0], "screened hybrid": [1, 0]}, "charge_transition_levels": [{"transition": "(+1/0)", "caution": "Some of these results are doubtful; see the notes after them.", "from_the_vacuum_eV": {"HSE06": -6.32, "screened hybrid": -6.29}, "above_the_valence_band_eV": {"HSE06": -0.25, "screened hybrid": 0.05}, "below_the_conduction_band_eV": {"HSE06": 2.36, "screened hybrid": 2.55}, "notes_on_the_results": {"caution": ["The defect overlaps its images, so this value depends on the cell's size."]}}], "agreement_of_the_methods": "HSE06, r²SCAN+rVV10 and rev-vdW-DF2 agree on the sign of the formation energy from the elements, and span 0.61 eV, or 35% of the largest. HSE06, screened hybrid, r²SCAN+rVV10 and rev-vdW-DF2 agree on its charge at mid-gap. From the vacuum, the 2 functionals' (+1/0) levels span 0.03 eV, or 1% of HSE06's gap.", "states": [{"charge": 1, "method": "HSE06", "net_spin_μB": 1, "structure": "One O lies 0.54 Å inwards from a site of S, with 3 Mo at 1.99 and 2.05 (×2) Å. One O lies 1.36 Å beyond the sheet's outer plane of atoms, in line with a site of S along the normal, with 1 S at 1.46 Å.", "largest_moments_μB": ["Mo 0.21", "Mo 0.20", "Mo 0.19"], "Bader_charges_e": ["O -1.07", "O -1.24"], "one_electron_levels_in_the_gap_eV": {"HSE06": ["0.31: down, empty, 61% on Mo, 24% on S, 10% on Se, 5% on O"]}, "charge_correction_eV": 0.67, "nearest_atoms": ["O 1.56 -0.01 0.99", "O -1.56 0.01 2.89", "S -1.60 0.00 1.43", "Mo 3.07 0.86 0.02", "Mo 0.05 0.91 -0.05", "Mo 1.57 -1.79 -0.03", "Se 1.59 -0.01 -1.82", "S -0.02 2.70 1.55", "S 3.12 -2.73 1.55", "S -0.01 -2.72 1.53", "S 3.14 2.72 1.55", "S 4.72 0.00 1.55", "Mo -1.63 -1.88 0.00", "Mo -3.27 0.94 0.02", "S -3.24 2.77 1.58", "S -3.23 -2.77 1.56", "S -4.84 0.00 1.57", "Mo 1.56 3.69 0.05", "Mo 4.77 -1.85 0.05"]}, {"charge": 0, "method": "HSE06", "net_spin_μB": 0, "structure": "One O lies 0.53 Å inwards from a site of S, with 3 Mo at 2.05 Å. One O lies 1.37 Å beyond the sheet's outer plane of atoms, in line with a site of S along the normal, with 1 S at 1.46 Å.", "Bader_charges_e": ["O -1.08", "O -1.25"], "one_electron_levels_in_the_gap_eV": {"HSE06": [], "r²SCAN+rVV10 with spin–orbit coupling": []}, "nearest_atoms": ["O 1.57 -0.01 1.00", "O -1.57 0.01 2.91", "S -1.59 0.00 1.44", "Mo 3.10 0.87 -0.03", "Mo 0.05 0.89 -0.04", "Mo 1.56 -1.78 -0.03", "Se 1.58 -0.02 -1.83", "S -0.01 2.69 1.54", "S 0.00 -2.72 1.54", "S 3.12 -2.73 1.54", "S 3.14 2.70 1.54", "S 4.70 0.00 1.54", "Mo -1.64 -1.88 0.01", "Mo -3.27 0.94 0.03", "S -3.24 2.76 1.58", "S -3.23 -2.77 1.57", "S -4.85 -0.01 1.58", "Mo 4.76 -1.85 0.03", "Mo 1.56 3.68 0.03"]}], "lowest_neutral_shapes_of_the_search": [{"method": "r²SCAN+rVV10, roughly, in the small cell", "above_the_lowest_eV": 0.0, "net_spin_μB": 0, "structure": "One O lies 0.52 Å inwards from a site of S, with 3 Mo at 2.06 Å. One O lies 1.39 Å beyond the sheet's outer plane of atoms, in line with a site of S along the normal, with 1 S at 1.47 Å."}, {"method": "r²SCAN+rVV10, roughly, in the small cell", "above_the_lowest_eV": 0.7, "net_spin_μB": 0, "structure": "One O lies 0.52 Å inwards and 0.13 Å sideways from a site of S, with 3 Mo at 2.02 (×2) and 2.07 Å. One O lies 0.39 Å beyond the sheet's outer plane of atoms, with 1 S at 1.57 Å and 1 Mo at 2.09 Å. Of the host's atoms, these have drawn apart: Mo–S from 2.41 to 3.03 Å."}, {"method": "r²SCAN+rVV10, roughly, in the small cell", "above_the_lowest_eV": 0.88, "net_spin_μB": 0, "structure": "One O lies 0.21 Å from the sheet's middle plane, in a hollow, with 3 Mo at 1.94 (×2) and 1.97 Å. One O lies 0.50 Å inwards and 0.23 Å sideways from a site of S, with 3 Mo at 1.97 and 2.20 (×2) Å."}, {"method": "r²SCAN+rVV10, roughly, in the small cell", "above_the_lowest_eV": 2.33, "net_spin_μB": 0, "structure": "One O lies 0.22 Å inwards and 0.59 Å sideways from a site of S, with 1 O at 1.42 Å and 2 Mo at 2.11 Å. From it, that site's other neighbours are 1 Mo at 2.85 Å. One O lies 0.17 Å outwards and 0.78 Å sideways from a site of S, with 1 O at 1.42 Å and 1 Mo at 2.03 Å."}], "run_times": ["r²SCAN+rVV10 single point in our DFT code (48 atoms): 18 s on 4 vCPUs (AMD EPYC).", "r²SCAN+rVV10 rough relaxations of the search, up to eight in turn, in our DFT code, 17 runs (49 atoms): 96 to 1,350 s each on 4 vCPUs (AMD EPYC 9755).", "relaxations with a learned potential, and not DFT (49 atoms): 5 s on one shared H100.", "r²SCAN+rVV10 single point in our DFT code, 3 runs (108 to 109 atoms): 34 to 87 s each on 16 vCPUs (AMD EPYC, AMD EPYC 9755).", "r²SCAN+rVV10 relaxation in our DFT code, 14 runs (109 atoms): 84 to 753 s each on 16 vCPUs (AMD EPYC 9755, Intel Xeon 6975P-C).", "HSE06 single point in our DFT code (108 atoms): 14 s on one H200.", "HSE06 relaxation in our DFT code, 2 runs (109 atoms): 18 to 38 s each on one H100.", "HSE06 search for a lower electronic state in our DFT code, 2 runs (109 atoms): 52 to 59 s each on one H100.", "screened hybrid single point in our DFT code (108 atoms): 28 s on one H200.", "screened hybrid single point with a search for a lower electronic state in our DFT code, 2 runs (109 atoms): 50 to 133 s each on one H100.", "rev-vdW-DF2 single point in our DFT code (108 atoms): 40 s on 16 vCPUs (AMD EPYC).", "rev-vdW-DF2 relaxation with a search for a lower electronic state in our DFT code, 2 runs (109 atoms): 128 to 534 s each on 16 vCPUs (AMD EPYC 9755).", "r²SCAN+rVV10 search for a lower electronic state in our DFT code (109 atoms): 808 s on 16 vCPUs (AMD EPYC 9755).", "r²SCAN+rVV10 spin–orbit single point in our DFT code (108 atoms): 14 s on one H200.", "r²SCAN+rVV10 spin–orbit single point with a search for a lower electronic state in our DFT code (109 atoms): 21 s on one H100."]}